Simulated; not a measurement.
{"formula": "Sr2GdO4", "space_group": "Pbam", "property": "surface energy and work function", "of": {"face": "(1 0 1)", "termination": "O, with O at 0.40 Å beneath it as cut"}, "method": {"name": "r²SCAN on a slab", "program": "dft", "known_error": "In our r²SCAN tests on four faces of Fe and Ni, work functions were 0.25 to 1.0 eV too low, and Fe's mean surface energy matched measurement; other magnets' are untested."}, "notes": ["The slab was started in the crystal's magnetic order, and no other was tried at the face.", "The surface stress is rough: in our test on one face of a metal, it went from 0.8 to 1.9 N/m with the mesh and the thickness.", "The moments are sizes, for each element's outermost atoms, however deep those lie. Each is within a sphere whose radius is about 0.4 of its atom's shortest bond, so a change in that bond at the face changes the value by that alone.", "The cut isn't flat, but goes round some atoms.", "The cut breaks 13.8 Sr–O (2.54 to 2.94 Å) and 5.5 Gd–O (2.34 Å) bonds per nm², for the two new faces together.", "The slab is bare and stoichiometric. A learned potential (PET-OMat, with Tb for Gd) chose its cut and starting positions, from which r²SCAN relaxed it. A reconstruction may have been missed, and no other thickness was tried.", "The remaining notes are on the crystal's structure and ground state.", "Without a U, r²SCAN can turn an insulating oxide or halide with moments into a metal.", "r²SCAN can give a metal moments that are too large, or that the real one lacks, and can choose the wrong order."], "structure": {"cell": {"a": 6.186, "b": 10.09, "c": 3.607}, "sites": [["Sr", "4g", 0.0685, 0.3221, 0], ["Gd", "2b", 0, 0, 0.5], ["O", "4g", 0.2278, 0.0477, 0], ["O", "4h", 0.1432, 0.8018, 0.5]], "relaxed_in": "r²SCAN", "starting_structure": "a guess, made by putting other elements into another crystal's structure, and relaxing or resizing it with learned potentials", "slab": {"atoms": 56, "thickness_A": 12.5, "surface_cell": {"a": 7.16, "b": 10.09, "gamma": 90.0}}}, "values": {"surface_energy_J_per_m2": 0.91, "work_function_eV": 4.22, "tensile_surface_stress_averaged_over_directions_N_per_m": 0.2, "outer_atoms_move_out_from_slab_middle_A": {"O": -0.44}, "moment_within_spheres_of_topmost_atoms_μB": {"O": 0.17, "Gd": 6.63}, "their_moment_within_spheres_in_the_crystal_μB": {"O": 0.14, "Gd": 6.69}}, "ground_state": {"method": "r²SCAN", "program": "dft", "energy_above_hull_meV_per_atom": 80, "magnetic_order": "ferromagnetic"}, "notes_on_the_results": {"notes": ["Another cut of this face gives 0.9 J/m²."]}, "run_times": {"this_property": ["The learned potential PET-OMat, first guess at the structure, which DFT may not use (14 atoms): 9 s on 4 vCPUs (AMD EPYC).", "The learned potential PET-OMat, screening and relaxations of candidate slabs, 3 runs (at most 96 atoms): from 49 s (1 face) to 4.3 min (14 faces) on 16 vCPUs, summing to 6.3 min.", "r²SCAN relaxation in a fixed cell, 5 runs (spin-polarised, cell with vacuum): from 1.8 min (28 atoms, 60 k-points, 5 steps) to 8.6 min (56 atoms, 24 k-points, 8 steps) on 16 vCPUs (Intel Xeon), summing to 23 min.", "r²SCAN single point, 8 runs (spin-polarised): from 49 s (14 atoms, 990 k-points) to 7.2 min (56 atoms, 48 k-points, cell with vacuum) on 16 vCPUs (Intel Xeon), summing to 27 min.", "Together these used 15 vCPU-hours.", "These runs were for 5 cuts of its faces together."]}}